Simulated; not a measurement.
{"formula": "Ti2Cr4Si5", "space_group": "Ibam", "property": "relaxed structure and formation energy", "method": {"name": "r²SCAN", "program": "dft", "known_error": "On magnetic metals in our tests, it missed measured formation enthalpies by 0.08 eV per atom and volumes by 2% on average. Its competing phases and elements may have used any of our builds. Put on one zero, their energies agreed within 0.13 meV per atom in nine of ten, but about one magnetic run in fifty ended in another state."}, "notes": ["A learned potential took the relaxation's first steps, and DFT finished it. No distortion of lower symmetry was looked for, except any that an order of spins or orbitals brings, so the crystal may be unstable against one.", "The hull is built from a list of measured and predicted phases of these elements, in the same method. Most of those were relaxed by a learned potential and then loosely by DFT, which in a few left the potential's cell as it was.", "In our tests the cohesive energies of 22 transition metals missed by 0.4 eV per atom on average, and a compound carries its elements' errors in proportion.", "The states at the Fermi level are averaged over about 0.1 eV.", "A label such as Cr1 counts that element's sites, in the structure's order.", "The formation energy is relative to ω-Ti (lower in r²SCAN than its usual form), antiferromagnetic bcc Cr and diamond Si.", "Our list of phases has no other structure of this formula, so none was compared.", "The relaxed crystal is itself among the listed phases, one from the Materials Project.", "r²SCAN puts the magnetic metals Cr, Fe and Co too low in energy beside many of their compounds, so one that has been made can seem unstable, most of all where that element is among its competing phases. In our tests, the formation energies of CoSb, Co₂P, Zr₂Co, HfCo₂, FeGe, FeSi and Cr₃Si lay about 0.1 to 0.2 eV per atom above measured ones, but those of Pt's alloys with Cr or Fe (CrPt₃, FePt, FePt₃ and Fe₃Pt) lay about as far below.", "r²SCAN can give a metal moments that are too large, or that the real one lacks, and can choose the wrong order."], "caution": "Some of these results are doubtful; see the notes after them.", "values": {"formation_energy_eV_per_atom": -0.484, "energy_above_hull_meV_per_atom": 0, "cohesive_energy_eV_per_atom": 4.72, "band_gap_eV": 0.0, "states_at_fermi_level_per_eV_per_atom": 0.56, "unenhanced_sommerfeld_coefficient_mJ_per_K2_per_mol_of_atoms": 1.31, "density_g_per_cm3": 5.28, "volume_Å3_per_atom": 12.7, "magnetic_order": "antiferromagnetic", "kind_of_order_is_decided_in_this_method": true, "net_moment_μB_per_formula_unit": 0.0, "dimensions_of_bonding": 3, "is_polar": false, "nearest_neighbours_Å": {"Cr–Si": 2.35, "Si–Si": 2.35, "Cr–Cr": 2.39, "Ti–Si": 2.56}, "neighbours": {"Ti": "7 Si at 2.56 to 2.72 Å, 7 Cr at 2.88 to 3.19 Å and 2 Ti at 2.95 Å", "Cr1": "4 Cr (2 at 2.39 and 2 at 2.98 Å), 6 Si (2 at 2.41, 2 at 2.46 and 2 at 2.51 Å) and 4 Ti (2 at 3.00 and 2 at 3.19 Å)", "Cr2": "7 Si at 2.35 to 2.69 Å, 3 Ti (2 at 2.88 and 1 at 3.02 Å) and 2 Cr at 2.98 Å", "Si1": "2 Si at 2.39 Å, 4 Cr at 2.44 Å and 4 Ti at 2.68 Å", "Si2": "6 Cr at 2.35 to 2.69 Å, 3 Si (1 at 2.35 and 2 at 2.68 Å) and 1 Ti at 2.56 Å", "Si3": "5 Cr (1 at 2.38, 2 at 2.46 and 2 at 2.51 Å), 4 Ti (1 at 2.63, 1 at 2.64 and 2 at 2.72 Å) and 2 Si at 2.74 Å"}, "lowest_mixture_of_other_formulas": [{"formula": "Ti3Cr3Si5", "space_group": "C2/m", "share_of_atoms": 0.667, "formation_energy_eV_per_atom": -0.547, "structure_is_from": "Alexandria"}, {"formula": "Cr5Si3", "space_group": "P6_3/mcm", "share_of_atoms": 0.242, "formation_energy_eV_per_atom": -0.216, "structure_is_by_analogy": true}, {"formula": "CrSi2", "space_group": "I4/mmm", "share_of_atoms": 0.091, "formation_energy_eV_per_atom": -0.267, "structure_is_from": "the Materials Project"}], "energy_above_that_mixture_meV_per_atom": -42}, "structure": {"cell": {"a": 7.432, "b": 15.727, "c": 4.781}, "sites": [["Ti", "8j", 0.1163, 0.1425, 0], ["Cr", "8g", 0, 0.3086, 0.25], ["Cr", "8j", 0.2466, 0.437, 0], ["Si", "4a", 0, 0, 0.25], ["Si", "8j", 0.0815, 0.5642, 0], ["Si", "8j", 0.2061, 0.787, 0]], "relaxed_in": "r²SCAN", "before_relaxation": {"source": "a calculated one from the Materials Project", "space_group": "Ibam", "cell": {"a": 7.382, "b": 15.686, "c": 4.755}, "sites": [["Ti", "8j", 0.1155, 0.1418, 0], ["Cr", "8g", 0, 0.3079, 0.25], ["Cr", "8j", 0.2486, 0.436, 0], ["Si", "4a", 0, 0, 0.25], ["Si", "8j", 0.0814, 0.5642, 0], ["Si", "8j", 0.2079, 0.7874, 0]]}}, "notes_on_the_results": {"notes": ["The Cr₅Si₃ in the mixture lies 29 meV per atom below a measured form, which is in space group I4/mcm (COD 1527284).", "The CrSi₂ in the mixture lies 21 meV per atom below a measured form, which is in space group P6_422 (COD 1532201).", "In its magnetic order, a distortion shifts atoms by up to 0.01 Å, which is averaged out in the structure that is given."]}, "run_times": {"relaxation_and_ground_state": ["The learned potential PET-OMat, first guess at the structure, which DFT may not use (22 atoms): 14 s on 4 vCPUs (Intel Xeon).", "r²SCAN single point, 49 runs: from 12 s (22 atoms, 135 k-points, light settings) to 13 min (22 atoms, 135 k-points, spin-polarised, light settings) on 4 vCPUs, summing to 2.0 h.", "r²SCAN relaxation, 2 runs (22 atoms, 135 k-points, spin-polarised): 5 s (6 steps) and 7 s (5 steps) on one H100 GPU.", "r²SCAN relaxation, 3 runs (spin-polarised): from 45 s (44 atoms, 72 k-points, 6 steps) to 2.3 min (22 atoms, 135 k-points, 10 steps) on 16 vCPUs (AMD EPYC), summing to 4.0 min.", "r²SCAN relaxation, 2 runs (22 atoms, 135 k-points): 31 s (6 steps) and 79 s (spin-polarised, 7 steps) on 4 vCPUs (Intel Xeon 6975P-C).", "r²SCAN single point, 2 runs (22 atoms, spin-polarised, light settings): 31 s (135 k-points) and 81 s (120 k-points) on one H100 GPU.", "r²SCAN single point, 2 runs (spin-polarised, light settings): 8.4 min (22 atoms, 135 k-points) and 13 min (44 atoms, 64 k-points) on 4 vCPUs.", "r²SCAN single point, 3 runs (22 atoms, 135 k-points, spin-polarised, light settings): 3.5 to 4.7 min each on 16 vCPUs, summing to 13 min.", "r²SCAN single point, with its SCF unconverged, 2 runs (22 atoms, spin-polarised, light settings): 3.1 min (120 k-points) and 24 min (135 k-points) on 4 vCPUs.", "r²SCAN single point with band energies (44 atoms, 200 k-points, bands at 98 k-points, spin-polarised): 5.1 min on 16 vCPUs (AMD EPYC).", "Together these used 17 vCPU-hours and 2.0 min of an H100."]}}